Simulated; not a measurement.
{"formula": "Sr2V(BO3)2", "space_group": "R-3m", "property": "effective masses", "method": {"name": "r²SCAN+U without spin–orbit coupling or phonons, as the bare bands' conductivity masses, averaged over each edge's carriers at 300 K", "program": "The DFT code and BoltzTraP2 26.3.1"}, "notes": ["A carrier's mass is the harmonic mean over directions.", "The distance to the next band is the least at one k-point, among the states within 0.1 eV of the edge.", "The masses are averaged over magnetic domains.", "The moments are held in their order, which a real crystal may have lost at 300 K. Another order, even of nearly the same energy, can halve or double a heavy mass.", "These masses can depend strongly on the U, and with the same U two codes differed by a quarter in one of our tests. Real carriers in such a crystal may hop as small polarons, which are left out.", "The remaining notes are on the crystal's structure and ground state.", "In our tests on oxides, the gap in r²SCAN with a U missed measured ones by 0.5 eV on average, and was about as often too wide as too narrow.", "r²SCAN+U can choose the wrong magnetic order, or give one to a crystal that really has none."], "caution": "Some of these results are doubtful; see the notes after them.", "structure": {"cell": {"a": 5.206, "c": 16.4}, "sites": [["Sr", "6c", 0, 0, 0.219], ["V", "3a", 0, 0, 0], ["B", "6c", 0, 0, 0.4166], ["O", "18h", 0.1528, 0.8472, 0.5825]], "relaxed_in": "r²SCAN+U (U = 1 eV on V)", "starting_structure": "a calculated one from the Alexandria database"}, "values": {"electron_mass_mₑ": 0.55, "electron_masses_by_direction_mₑ": {"in the ab plane": 0.75, "along c": 0.36}, "electron_density_of_states_mass_mₑ": 0.57, "effective_density_of_conduction_states_at_300_K_per_cm3": 1.1e+19, "distance_to_the_next_conduction_band_of_its_spin_eV": 0.65, "hole_mass_mₑ": 5.2, "hole_masses_by_direction_mₑ": {"in the ab plane": 5.0, "along c": 5.8}, "hole_density_of_states_mass_mₑ": 6.4, "effective_density_of_valence_states_at_300_K_per_cm3": 4.1e+20, "distance_to_the_next_valence_band_of_its_spin_eV": 0.1}, "ground_state": {"method": "r²SCAN+U", "program": "dft", "energy_above_hull_meV_per_atom": 12, "magnetic_order": "antiferromagnetic"}, "notes_on_the_results": {"notes": ["The magnetic cell is twice as large as the crystal's primitive cell. That folds the bands, so the next band can be the same one, brought from another wavevector.", "The remaining notes are on the crystal's structure and ground state.", "The lowest calculated mixture of competing phases rests on the fitted energy of V, with which that metal's compounds are usually off by 0.1 eV for each of its atoms, and seldom by over 0.3. Alloys and other metal-rich compounds of V are left out in r²SCAN+U, and one of them might lower the mixture."], "on_the_method": {"known_error": "We have no test on magnets or on bands as narrow as its holes', whose masses depend strongly on the functional and the U, and whose real carriers often hop as small polarons."}}, "run_times": {"this_property": ["r²SCAN+U single point with band energies, 6 runs (22 atoms, 160 k-points, spin-polarised): from 27 s (bands at 69 k-points) to 88 s (bands at 320 k-points) on 16 vCPUs (AMD EPYC), summing to 5.1 min.", "BoltzTraP2, band interpolation and Boltzmann transport (22 atoms, 8 bands, 607 irreducible k-points): 37 s on 4 vCPUs (AMD EPYC).", "Together these used 84 vCPU-minutes."]}}